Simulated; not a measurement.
{"formula": "BiMgVO5", "space_group": "P2_1/c", "property": "Seebeck coefficient against doping and temperature", "of": {"carriers": "holes"}, "method": {"name": "Boltzmann equation at a constant relaxation time, on HSE06's bands with spin–orbit coupling, as our own script fitted them to its levels and r²SCAN's", "program": "The DFT code and BoltzTraP2 26.3.1", "known_error": "In our only tests with gaps over 1 eV in r²SCAN, on three oxides and TiCoSb, whose gaps reach 2.2 eV, it fell short of all 14 measured coefficients, typically by a third. Our checks add no k-points between the lines that a note describes, so a value can occasionally be off by several times what they show, above all where many bands cross near an edge, as in a supercell."}, "notes": ["Each mass is that of one parabolic band with as many holes and the same conductivity or Seebeck coefficient.", "The values without an axis are for grains of all orientations side by side. In so low a symmetry the axes are the conductivity's principal ones, which are found anew at each doping and temperature.", "While one sign of carrier conducts, the coefficient depends on how the relaxation time changes with energy, and not on its length. The second set of values has scattering in proportion to the density of states, which in doped crystals missed measurements by more, nearly always falling short, and sometimes had the wrong sign.", "Doping only moves the Fermi level in the static crystal's bands, which is crude at 10²¹ per cm³. Phonon drag and polarons are left out, and whether the crystal can be so doped or so heated isn't calculated.", "The remaining notes are on the crystal's structure and ground state.", "With spin–orbit coupling a gap in r²SCAN is usually too narrow, so it needn't be nearer the real one than the gap without."], "caution": "Some of these results are doubtful; see the notes after them.", "structure": {"cell": {"a": 5.31, "b": 11.605, "c": 7.847, "beta": 113.03}, "sites": [["Bi", "4e", 0.0656, 0.0947, 0.1796], ["Mg", "4e", 0.4491, 0.079, 0.8236], ["V", "4e", 0.1897, 0.6492, 0.9732], ["O", "4e", 0.1493, 0.1729, 0.6311], ["O", "4e", 0.2373, 0.0261, 0.9837], ["O", "4e", 0.2569, 0.5731, 0.1741], ["O", "4e", 0.2958, 0.5699, 0.8261], ["O", "4e", 0.3261, 0.7145, 0.5155]], "relaxed_in": "r²SCAN", "starting_structure": "a calculated one from the Materials Project"}, "values": {"net_doping_per_cm3": [1e+18, 1e+19, 1e+20, 1e+21], "seebeck_coefficient_microvolt_per_K": {"300 K": [758, 559, 362, 169], "600 K": [805, 606, 408, 207], "900 K": [822, 624, 425, 223]}, "seebeck_coefficient_with_scattering_by_density_of_states_microvolt_per_K": {"300 K": [734, 536, 341, 172], "600 K": [828, 630, 432, 238], "900 K": [854, 656, 457, 257]}, "seebeck_coefficient_by_axis_microvolt_per_K": {"best conducting": {"300 K": [772, 574, 376, 182], "600 K": [813, 615, 416, 214], "900 K": [825, 626, 427, 224]}, "second": {"300 K": [722, 524, 326, 133], "600 K": [778, 579, 381, 183], "900 K": [813, 615, 416, 219]}, "third": {"300 K": [776, 577, 379, 182], "600 K": [813, 614, 415, 212], "900 K": [826, 628, 429, 226]}}, "conductivity_over_relaxation_time_1e18_per_ohm_m_s": {"300 K": [0.0058, 0.058, 0.58, 5.5], "600 K": [0.0051, 0.051, 0.51, 5.0], "900 K": [0.0046, 0.046, 0.46, 4.5]}, "conductivity_over_relaxation_time_by_axis_1e18_per_ohm_m_s": {"best conducting": {"300 K": [0.0095, 0.095, 0.95, 9.6], "600 K": [0.0092, 0.092, 0.92, 9.1], "900 K": [0.0085, 0.085, 0.85, 8.4]}, "second": {"300 K": [0.0054, 0.053, 0.52, 4.4], "600 K": [0.0036, 0.036, 0.36, 3.2], "900 K": [0.003, 0.03, 0.3, 2.8]}, "third": {"300 K": [0.0026, 0.026, 0.26, 2.7], "600 K": [0.0026, 0.026, 0.26, 2.5], "900 K": [0.0024, 0.024, 0.24, 2.3]}}, "fermi_level_below_the_valence_band_top_eV": {"300 K": [-0.17, -0.11, -0.05, 0.03], "600 K": [-0.38, -0.26, -0.14, -0.01], "900 K": [-0.61, -0.43, -0.25, -0.06]}, "conductivity_mass_in_electron_masses": {"300 K": [4.8, 4.8, 4.9, 5.1], "600 K": [5.5, 5.5, 5.5, 5.7], "900 K": [6.1, 6.1, 6.1, 6.3]}, "seebeck_mass_in_electron_masses": {"300 K": [7.7, 7.7, 7.7, 7.3], "600 K": [5.6, 5.6, 5.5, 5.1], "900 K": [4.3, 4.3, 4.2, 3.9]}, "highest_power_factor_over_relaxation_time_1e10_W_per_m_K2_s": {"300 K": 16, "600 K": 21, "900 K": 22}, "doping_at_that_power_factor_per_cm3": {"300 K": 1e+21, "600 K": 1e+21, "900 K": 1e+21}, "seebeck_coefficient_at_that_power_factor_microvolt_per_K": {"300 K": 169, "600 K": 207, "900 K": 223}, "gap_of_these_bands_eV": 4.25}, "ground_state": {"method": "r²SCAN", "program": "dft", "energy_above_hull_meV_per_atom": 0, "magnetic_order": "none"}, "notes_on_the_results": {"notes": ["The bands are r²SCAN's, corrected by a fit to HSE06's own levels at 37 k-points. Near the edges the fit misses a point that is left out of it by about 4 meV, on average.", "The bands have a gap of 4.25 eV, against a gap of 3.36 eV in r²SCAN with spin–orbit coupling.", "Within 0.3 eV of their top, the valence bands have maxima at the zone-boundary point k = (0.5, 0, −0.5) (one valley, shared by 2 bands). Here k is in the reciprocal axes of the conventional cell. Valleys with a barrier of under 15 meV between them count as one. Where two bands cross, the interpolation can make the crossing look like a valley.", "The sums count the calculated bands' states within 1.2 eV of the band edges, with BoltzTraP2's limit on the Fermi function's argument (fd._FD_XMAX) set to 60. For the second set, our script finds the mean squared velocity at each energy in bins of 0.005 meV, on up to eight randomly shifted k-meshes.", "BoltzTraP2 interpolated the bands from 495 k-points that symmetry leaves distinct, and misses further points near the edges by about 2 meV. The crystal's lattice planes lie up to 11.6 Å apart, so each k-point near a band edge was put on a line of 12 across the zone, at right angles to those planes. As a check, the sums were repeated with lines of half as many, and with a Fourier series that is smoother from one line to the next, each time with other random shifts. That changes the given tables of Seebeck coefficients and conductivities by 3% or less, with a coefficient's size taken as at least 86 μV/K and at most 500.", "The highest power factor is sought among the dopings of 10¹⁷ to 10²¹ per cm³ that give the coefficient the carriers' own sign, and leave the Fermi level within 0.5 eV of the gap. At 300, 600 and 900 K it is still rising at one of those limits.", "The remaining notes are on the crystal's structure and ground state.", "Learned potentials relaxed some other structures of this formula and put them higher, and DFT didn't calculate them, so one may still be lower.", "The ground state's band edges weren't searched for again with spin–orbit coupling, so its gap with that may be too wide.", "Without spin–orbit coupling, a wide gap in r²SCAN of an oxide of Bi is typically within about 10% of the measured edge of absorption."]}, "run_times": {"this_property": ["r²SCAN+SOC single point with band energies, 8 runs (32 atoms, 24 k-points): from 27 s (bands at 5 k-points) to 71 s (bands at 43 k-points) on 16 vCPUs (AMD EPYC), summing to 7.1 min.", "Gaussian-process model of a hybrid's correction to the bands, 3 runs: 2 s each on 4 vCPUs (AMD EPYC), summing to 6 s.", "HSE06+SOC single point with band energies, 5 runs (32 atoms, 12 k-points, bands at 6 k-points, light settings): 2.4 to 2.8 min each on 32 vCPUs (AMD EPYC), summing to 13 min.", "r²SCAN+SOC single point with band energies, 7 runs (32 atoms, 24 k-points): from 61 s (bands at 49 k-points) to 3.8 min (bands at 48 k-points) on 16 vCPUs (Intel Xeon), summing to 17 min.", "BoltzTraP2, band interpolation and Boltzmann transport, 3 runs (32 atoms, 25 bands): from 16 s (495 irreducible k-points) to 21 s (262 irreducible k-points) on 4 vCPUs (AMD EPYC), summing to 55 s.", "BoltzTraP2, band interpolation and search for valleys (32 atoms, 25 bands, 163 irreducible k-points): 3 s on 4 vCPUs (AMD EPYC).", "Together these used 13 vCPU-hours."]}}